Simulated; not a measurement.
{"formula": "EuOBr", "space_group": "P4/nmm", "property": "Bader charges", "method": {"name": "r²SCAN+rVV10, with Bader's analysis of the density", "program": "our DFT code", "known_error": "In our tests on over 100 crystals, our DFT code's and VASP's mean charges of an element differed by 0.01 e in the median, and by about 0.3 e at most, in perchlorates, where our DFT code's match a calculation with all the electrons."}, "notes": ["A Bader charge is not an oxidation state: in a salt it's usually smaller, and in an alloy it also counts how the atoms share the space.", "Our own script averages the atoms' charges, and gives any maximum of the density on a bond between two like atoms of a non-metal or metalloid to those atoms.", "Electrons between the atoms, as in an electride, count as an atom's unless the density has a maximum there.", "The remaining notes are on the crystal's structure and ground state.", "r²SCAN can make the volume of a compound of divalent Eu 5% too small. It also binds trivalent Eu too weakly, by about 0.6 eV for each Eu atom beyond its usual error, in our test against measurement."], "caution": "The crystal's structure or ground state is in some doubt; see the notes after the results.", "values": {"mean_charges_e": {"Eu": 2.02, "O": -1.28, "Br": -0.74}, "mean_basin_volumes_Å3": {"Eu": 16.2, "O": 12.2, "Br": 33.0}}, "structure": {"origin_choice": 2, "cell": {"a": 3.898, "c": 8.072}, "sites": [["Eu", "2c", 0.25, 0.25, 0.1483], ["O", "2a", 0.75, 0.25, 0], ["Br", "2c", 0.25, 0.25, 0.656]], "relaxed_in": "r²SCAN+rVV10", "starting_structure": "a measured one from the Crystallography Open Database"}, "ground_state": {"method": "r²SCAN+rVV10", "program": "our DFT code", "energy_above_hull_meV_per_atom": 0, "magnetic_order": "ferromagnetic", "kind_of_order_is_decided_in_this_method": false}, "notes_on_the_results": {"notes": ["The remaining notes are on the crystal's structure and ground state.", "Its Eu has a moment of about 6 μB, which marks it as trivalent, or nearly so. The real trivalent ion has no moment in its ground state, since its orbital moment, which is left out here, cancels its spin. r²SCAN+rVV10 also puts its one empty majority-spin 4f level at or just above the Fermi level, which closes any real gap or makes it far too narrow.", "The magnetic order is undecided, since the lowest states are too close to rank with confidence.", "r²SCAN puts europium's filled 4f states too high, which often closes a gap, and then makes its magnetic order unreliable. In that functional the crystal's electrons nearly fill whole bands, so the real one may well be a semiconductor.", "r²SCAN+rVV10 can choose the wrong magnetic order in a metal."]}, "run_times": {"this_property": ["Our DFT code, r²SCAN+rVV10 single point with Bader charges (6 atoms, 1,024 k-points, spin-polarised): 22 s on 16 vCPUs (AMD EPYC)."]}}